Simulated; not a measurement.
{"formula": "Na2GeO3", "space_group": "Cmc2_1", "property": "effective masses", "method": {"name": "r²SCAN without spin–orbit coupling or phonons, as the bare bands' conductivity masses, averaged over each edge's carriers at 300 K", "program": "The DFT code and BoltzTraP2 26.3.1", "known_error": "We have no test on bands as narrow as its holes', whose masses depend strongly on the functional, and whose real carriers often hop as small polarons, while in our tests the electrons' masses of 12 semiconductors were 8% off HSE06's."}, "notes": ["A carrier's mass is the harmonic mean over directions.", "The distance to the next band is the least at one k-point, among the states within 0.1 eV of the edge.", "Coordinates of k are in the reciprocal axes of the conventional cell.", "The remaining notes are on the crystal's structure and ground state.", "The gap in r²SCAN is typically 20 to 30% too narrow, by our tests."], "structure": {"cell": {"a": 10.85, "b": 6.219, "c": 4.888}, "sites": [["Na", "8b", 0.1676, 0.161, 0], ["Ge", "4a", 0, 0.3358, 0.4626], ["O", "4a", 0, 0.3946, 0.0975], ["O", "8b", 0.1367, 0.2039, 0.5235]], "relaxed_in": "r²SCAN", "starting_structure": "a measured one from the Crystallography Open Database"}, "values": {"electron_mass_mₑ": 0.44, "electron_masses_by_direction_mₑ": {"along c": 0.42, "along b": 0.44, "along a": 0.46}, "electron_density_of_states_mass_mₑ": 0.44, "effective_density_of_conduction_states_at_300_K_per_cm3": 7.2e+18, "conduction_bottom_at": "Γ", "distance_to_the_next_conduction_band_eV": 3.7, "hole_mass_mₑ": 4.3, "hole_masses_by_direction_mₑ": {"along a": 3.3, "along c": 4.0, "along b": 6.7}, "hole_density_of_states_mass_mₑ": 7.9, "effective_density_of_valence_states_at_300_K_per_cm3": 5.6e+20, "valence_top_at": "zone-boundary point k = (0, 0, 0.5)", "distance_to_the_next_valence_band_eV": 0.0}, "ground_state": {"method": "r²SCAN", "program": "dft", "energy_above_hull_meV_per_atom": 0, "magnetic_order": "none"}, "notes_on_the_results": {"notes": ["Two bands meet at the valence top."]}, "run_times": {"this_property": ["r²SCAN single point with band energies, 2 runs (12 atoms, 75 k-points): 8 s (bands at 1 k-point) and 16 s (bands at 68 k-points) on 4 vCPUs (AMD EPYC).", "r²SCAN single point with band energies, 4 runs (12 atoms, 75 k-points): from 8 s (bands at 118 k-points) to 19 s (bands at 320 k-points) on 16 vCPUs (AMD EPYC), summing to 57 s.", "BoltzTraP2, band interpolation and Boltzmann transport (12 atoms, 6 bands, 440 irreducible k-points): 10 s on 4 vCPUs (AMD EPYC).", "Together these used 17 vCPU-minutes."]}}